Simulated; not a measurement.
{"formula": "CaLaAgSn", "space_group": "F-43m", "property": "plasma frequency and Fermi velocity", "method": {"name": "r²SCAN", "program": "The DFT code and BoltzTraP2 26.3.1", "known_error": "In our tests on 28 metals, its plasma frequencies missed the measured ones by 13% in the median and were mostly too high, most of all in the magnets Fe and FeSn, at 1.7 and 2.6 times the measured."}, "notes": ["BoltzTraP2 interpolated the bands from 413 irreducible k-points. The sums over the Fermi surface are at 300 K, without spin–orbit coupling. The plasma frequency is Drude's, unscreened. All electrons are taken to have one mean free path λ, which isn't calculated. Correlations that make electrons heavier are left out."], "values": {"plasma_frequency_eV": 3.05, "rms_fermi_velocity_1e5_m_per_s": 5.47, "resistivity_times_mean_free_path_1e-16_ohm_m2": 30.8}, "structure": {"cell": {"a": 7.671}, "sites": [["Ca", "4a", 0, 0, 0], ["La", "4b", 0.5, 0.5, 0.5], ["Ag", "4c", 0.25, 0.25, 0.25], ["Sn", "4d", 0.75, 0.75, 0.75]], "relaxed_in": "r²SCAN", "starting_structure": "a calculated one from the Alexandria database"}, "ground_state": {"method": "r²SCAN", "program": "dft", "energy_above_hull_meV_per_atom": 28, "magnetic_order": "none"}, "notes_on_the_results": {"notes": ["On their own k-mesh, these sums have 0.34 states per eV and atom at the Fermi level."]}, "run_times": {"this_property": ["r²SCAN single point with band energies, 7 runs (4 atoms, 432 k-points): from 10 s (bands at 35 k-points) to 30 s (bands at 320 k-points) on 4 vCPUs (AMD EPYC), summing to 2.5 min.", "BoltzTraP2, band interpolation and Boltzmann transport, 4 runs (4 atoms, 3 bands): from 5 s (35 irreducible k-points) to 8 s (413 irreducible k-points) on 4 vCPUs (AMD EPYC), summing to 24 s.", "Together these used 12 vCPU-minutes."]}}